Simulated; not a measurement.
{"formula": "Na2CdIrCl8", "space_group": "P2/m", "property": "effective masses", "method": {"name": "r²SCAN+rVV10 without spin–orbit coupling or phonons, as the bare bands' conductivity masses, averaged over each edge's carriers at 300 K", "program": "The DFT code and BoltzTraP2 26.3.1"}, "notes": ["A carrier's mass is the harmonic mean over directions.", "The distance to the next band is the least at one k-point, among the states within 0.1 eV of the edge.", "Spin–orbit coupling on its heavy atoms can change the masses markedly.", "The moments are held in their order, which a real crystal may have lost at 300 K. Another order, even of nearly the same energy, can halve or double a heavy mass.", "Values are capped at 50 mₑ. A heavier mass is only rough, and the interpolation's noise can make it far too light.", "The remaining notes are on the crystal's structure and ground state.", "Without a U, the gap in r²SCAN+rVV10 of a compound with moments on an open d shell can be several times too narrow.", "The magnetic orders were compared without spin–orbit coupling, which is strong on Ir, and can change which is lowest.", "r²SCAN+rVV10 can choose the wrong magnetic order, or give one to a crystal that really has none."], "caution": "Some of these results are doubtful; see the notes after them.", "structure": {"cell": {"a": 5.864, "b": 7.9, "c": 6.194, "beta": 92.51}, "sites": [["Na", "2i", 0, 0.2512, 0], ["Cd", "1g", 0.5, 0, 0.5], ["Ir", "1h", 0.5, 0.5, 0.5], ["Cl", "2m", 0.2445, 0, 0.1757], ["Cl", "2n", 0.2793, 0.5, 0.1819], ["Cl", "4o", 0.2724, 0.2869, 0.6391]], "relaxed_in": "r²SCAN+rVV10", "starting_structure": "a calculated one from the Alexandria database"}, "values": {"electron_mass_mₑ": 40, "electron_masses_by_direction_mₑ": {"at 6° from [10−1]": 25, "along b": "over 50", "at 3° from [101]": "over 50"}, "electron_density_of_states_mass_mₑ": 12, "effective_density_of_conduction_states_at_300_K_per_cm3": 1.1e+21, "distance_to_the_next_conduction_band_of_its_spin_eV": 2.08, "hole_mass_mₑ": 4.2, "hole_masses_by_direction_mₑ": {"at 11° from [101]": 3.3, "at 8° from [10−1]": 4.4, "along b": 5.6}, "hole_density_of_states_mass_mₑ": 3.8, "effective_density_of_valence_states_at_300_K_per_cm3": 1.9e+20, "distance_to_the_next_valence_band_of_its_spin_eV": 0.0}, "ground_state": {"method": "r²SCAN+rVV10", "program": "dft", "energy_above_hull_meV_per_atom": 56, "magnetic_order": "antiferromagnetic"}, "notes_on_the_results": {"notes": ["Electrons: 24.8 mₑ at 6° from [10−1], 52 along b and 63 at 3° from [101], with a harmonic mean of 39.9. Their density-of-states mass, with all bands and valleys, is 12.1 mₑ. At the edge's own wavevector, the next band of its spin lies 2.14 eV higher. Among the states within 0.1 eV of the edge, that vertical distance falls to about 2.08 eV.", "The gap of these bands, 0.21 eV, is well under HSE06's, 1.26, so their edges may be other states than the real ones, or have other shapes.", "The magnetic cell is twice as large as the crystal's primitive cell. That folds the bands, so the next band can be the same one, brought from another wavevector."], "on_the_method": {"known_error": "We have no test on magnets or on bands as narrow as its electrons' and holes', whose masses depend strongly on the functional, and whose real carriers often hop as small polarons."}}, "run_times": {"this_property": ["r²SCAN+rVV10 single point with band energies, 5 runs (24 atoms, 168 k-points, spin-polarised): from 36 s (bands at 33 k-points) to 1.9 min (bands at 231 k-points) on 16 vCPUs (Intel Xeon), summing to 6.6 min.", "BoltzTraP2, band interpolation and Boltzmann transport (24 atoms, 10 bands, 238 irreducible k-points): 4 s on 4 vCPUs (Intel Xeon).", "Together these used 1.8 vCPU-hours."]}}